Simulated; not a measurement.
{"formula": "La3Sb2O", "space_group": "Pnma", "property": "Mössbauer parameters", "of": {"nucleus": "121Sb"}, "method": {"name": "r²SCAN+rVV10", "program": "dft", "known_error": "In our tests its isomer shifts missed 16 measured ones by 0.5 mm/s on average, and its quadrupole couplings missed 83 measured ones of various elements, three of them Sb's, by 10% in the median."}, "notes": ["The parameters are for atoms at rest. Velocities are for the γ ray of 37.13 keV. The coupling is eQVzz, for the ground level's tabulated quadrupole moment Q of −543 mb (Stone, IAEA, INDC(NDS)-0833, 2021). A site's number counts its element's sites in the structure's order.", "The hyperfine field rests on the calculated magnetic order, leaves out its orbital and dipolar parts, and isn't given as a value. At Sb in Pd₂MnSb it was 15% too large (Phys. Rev. C 13, OSTI 7362589).", "The isomer shift is against InSb, from the density at the nucleus by a straight line that is fitted to the measured shifts of 16 sites. In our tests that line put InSb itself at +0.47 mm/s, and not at zero. How well it ranks similar crystals hasn't been tested.", "Spin–orbit coupling is left out, which can move the gradients at and beside Sb. In our tests it moved some heavy elements' by next to nothing, and Bi's in Bi₂Se₃ by over half.", "The gradients are those of the magnetic state, whose order, uneven filling of the orbitals or slight distortion can give a site a gradient or an asymmetry that the structure's symmetry forbids."], "caution": "The crystal's structure or ground state is in some doubt; see the notes after the results.", "values": {"sites": {"Sb1": {"isomer_shift_mm_per_s": 1.26, "quadrupole_coupling_mm_per_s": -2.01, "Vzz_1e21_V_per_m2": 4.58, "asymmetry": 0.3, "Vzz_axis": "at 85° to its shortest bond (to La)", "contact_hyperfine_field_T": null}, "Sb2": {"isomer_shift_mm_per_s": 1.33, "quadrupole_coupling_mm_per_s": -1.13, "Vzz_1e21_V_per_m2": 2.57, "asymmetry": 0.76, "Vzz_axis": "at 59° to its shortest bond (to La)", "contact_hyperfine_field_T": null}}, "mean_isomer_shift_mm_per_s": 1.29}, "structure": {"cell": {"a": 8.995, "b": 4.463, "c": 17.659}, "sites": [["La", "4c", 0.0168, 0.25, 0.1065], ["La", "4c", 0.144, 0.25, 0.5726], ["La", "4c", 0.3307, 0.25, 0.7689], ["Sb", "4c", 0.2425, 0.25, 0.9543], ["Sb", "4c", 0.4092, 0.25, 0.212], ["O", "4c", 0.3706, 0.25, 0.6363]], "relaxed_in": "r²SCAN+rVV10", "starting_structure": "a calculated one from the Alexandria database"}, "ground_state": {"method": "r²SCAN+rVV10", "program": "dft", "energy_above_hull_meV_per_atom": 39, "magnetic_order": "ferromagnetic", "kind_of_order_is_decided_in_this_method": false}, "notes_on_the_results": {"notes": ["At Sb1 the calculation gives a contact hyperfine field of −0.1 T, counted as positive along the crystal's net spin moment.", "At Sb2 the calculation gives a contact hyperfine field of −0.1 T, counted as positive along the crystal's net spin moment.", "By Löwdin's projections, Sb1's valence shell holds 1.56 s and 3.98 p electrons, of which the p orbital along the axis of Vzz holds 1.33 electrons, and the two across it 1.33 each on average; Sb2's valence shell holds 1.52 s and 3.90 p electrons, of which the p orbital along the axis of Vzz holds 1.29 electrons, and the two across it 1.31 each on average. These counts move charge from anions to cations, so they compare only between sites with like neighbours, and to about 0.03 electron. In our tests an imbalance of under 0.2 electron followed the gradient poorly. In a few test crystals an s electron was worth about −19 mm/s of shift, and a p electron +1.", "The remaining notes are on the crystal's structure and ground state.", "The magnetic order is undecided, since a rougher run with opposed spins, which are slight within the atomic spheres, ended near or below parallel spins and wasn't followed up. DFT often gives a metal weak moments that the real one lacks, so this one's may not be real."]}, "run_times": {"this_property": ["r²SCAN+rVV10 single point with electric field gradients, 2 runs (24 atoms, spin-polarised): 2.7 min (128 k-points) and 15 min (288 k-points) on 16 vCPUs (Intel Xeon).", "r²SCAN+rVV10 single point (24 atoms, 128 k-points, spin-polarised): 5.1 min on 16 vCPUs (Intel Xeon).", "Together these used 6.2 vCPU-hours."]}}